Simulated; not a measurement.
{"formula": "Fe2CrI8", "space_group": "Cm", "property": "magnetic ground state among collinear orders", "method": {"name": "r²SCAN+U+rVV10 (U = 2.5 eV on Fe and 1 eV on Cr)", "program": "dft", "known_error": "On oxides and halides with a U in our tests, it told rightly whether a magnet has a net moment or is an antiferromagnet in 158 of 184, missed measured ordered moments by 0.3 μB on average, and gave an order to 10 of 11 that really have none. Its competing phases and elements may have used any of our builds. Put on one zero, their energies agreed within 0.13 meV per atom in nine of ten, but about one magnetic run in fifty ended in another state."}, "notes": ["The moments are spins alone, and a site's is that within a sphere whose radius is about 0.4 of its atom's shortest bond.", "A label such as Fe1 counts that element's sites, in the structure's order.", "The values with spin–orbit coupling rest on a further run, with no atom moved and the spins started along c. All the others leave it out.", "In our tests on five chlorides and bromides, the gap in r²SCAN with a U was up to 1.5 eV too narrow.", "With spin–orbit coupling a gap in r²SCAN+U+rVV10 is usually too narrow, so it needn't be nearer the real one than the gap without.", "With a U, an order of the d orbitals can distort a crystal far more than it really does."], "caution": "Some of these results are doubtful; see the notes after them.", "structure": {"cell": {"a": 14.458, "b": 8.354, "c": 6.758, "beta": 90.71}, "sites": [["Fe", "2a", 0, 0, 0], ["Fe", "2a", 0.3363, 0, 0.2017], ["Cr", "2a", 0.166, 0, 0.5992], ["I", "2a", 0.33, 0, 0.8107], ["I", "2a", 0.5063, 0, 0.3078], ["I", "2a", 0.8328, 0, 0.9024], ["I", "2a", 0.9977, 0, 0.383], ["I", "4b", 0.0891, 0.2358, 0.8403], ["I", "4b", 0.2384, 0.2354, 0.3675]], "relaxed_in": "r²SCAN+U+rVV10 (U = 2.5 eV on Fe and 1 eV on Cr)", "starting_structure": "a calculated one from the Open Quantum Materials Database"}, "values": {"magnetic_order": "antiferromagnetic", "kind_of_order_is_decided_in_this_method": true, "net_moment_μB_per_formula_unit": 0.0, "site_moments_μB": {"Fe1": [3.77, -3.77], "Fe2": [3.54, -3.54], "Cr": [3.24, -3.24], "I4": [0.14, -0.14], "I1": [0.08, -0.08], "I3": [0.15, -0.15], "I2": [0.03, -0.03], "I5": [0.15, -0.15], "I6": [0.09, -0.09]}, "with_spin_orbit": {"sizes_of_spin_moments_μB": {"Fe": {"from": 3.53, "to": 3.75}, "Cr": 3.26, "I": {"from": 0.03, "to": 0.15}}}, "without_it_on_the_same_k_points": {"sizes_of_spin_moments_μB": {"Fe": {"from": 3.54, "to": 3.77}, "Cr": 3.24, "I": {"from": 0.03, "to": 0.15}}}, "list_of_orders": [{"order": "the ground state's order (spins opposed in all of the Cr–Fe2 pairs at 3.63 Å, all of the Cr–Fe1 pairs at 3.70 Å, all at 4.70 Å, all of the Fe1–Fe2 pairs at 5.00 Å and none at 5.05 Å)", "energy_meV_per_magnetic_atom": -21}, {"order": "spins opposed in all of the Cr–Fe2 pairs at 3.63 Å, all of the Cr–Fe1 pairs at 3.70 Å, all at 4.70 Å, half of the Fe1–Fe2 pairs at 5.00 Å and none at 5.05 Å", "energy_meV_per_magnetic_atom": -17.0}, {"order": "spins opposed in all of the Cr–Fe2 pairs at 3.63 Å, all of the Cr–Fe1 pairs at 3.70 Å, none at 4.70 Å, half of the Fe1–Fe2 pairs at 5.00 Å and all at 5.05 Å", "energy_meV_per_magnetic_atom": -15.3}, {"order": "Cr opposed to Fe (spins opposed in all of the Cr–Fe2 pairs at 3.63 Å, all of the Cr–Fe1 pairs at 3.70 Å, all at 4.70 Å, none of the Fe1–Fe2 pairs at 5.00 Å and none at 5.05 Å)", "energy_meV_per_magnetic_atom": -10.8}, {"order": "parallel spins", "energy_meV_per_magnetic_atom": 0}]}, "ground_state": {"method": "r²SCAN+U+rVV10", "program": "dft", "energy_above_hull_meV_per_atom": 96}, "notes_on_the_results": {"notes": ["By their coarse meshes of k-points, the list's energies can be several meV off.", "The crystal's relaxation began in space group C2/m with 11 atoms in the primitive cell, and didn't keep that symmetry.", "Spins are opposed in all of the Cr–Fe1 pairs at 3.64 Å and in all of the Cr–Fe2 pairs at 3.67 Å. The spins form alternating (100) layers, 2.5 Å apart.", "This is the lowest state found from 29 collinear starts. The list's distances and energies, per Fe or Cr atom, are from rougher runs with fewer k-points, on the structure relaxed from parallel spins. With the two compared states relaxed and with the full k-points, this state lies 24 meV per Fe or Cr atom below parallel spins. The list leaves out further states, from −14.9 up.", "The electrons with a U may settle in several states, and this is the lowest that a search found in this cell. The orbitals with a U have less symmetry than the starting structure, and the atoms were free to follow. A run that starts from free atoms' orbitals, with high parallel spins, ends instead in another insulating state. That lies 8 meV per atom above the lowest state that a search of the orbitals finds, with both on a starting guess that a learned potential had relaxed and DFT hadn't.", "The ground state's band edges weren't searched for again with spin–orbit coupling, so its gap with that may be too wide."]}}